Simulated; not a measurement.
{"formula": "Ca2Pd4InSi3", "space_group": "P-4m2", "property": "electric field gradients and quadrupole couplings", "method": {"name": "r²SCAN", "program": "our DFT code", "known_error": "In our tests on 74 crystals, 83 quadrupole couplings of various elements lay typically 10% from the measured ones, and within 25% four times in five, though small ones can be far off."}, "notes": ["The gradients are for atoms at rest. Vzz is the tensor's principal value of largest size. A coupling is the size of eQVzz/h, for the isotope's tabulated quadrupole moment Q (Stone, IAEA, INDC(NDS)-0833, 2021). A site's number counts its element's sites in the structure's order.", "Spin–orbit coupling is left out, which can move the gradients at and beside In. In our tests it moved some heavy elements' by next to nothing, and Bi's in Bi₂Se₃ by over half."], "caution": "Some of these results are doubtful; see the notes after them.", "structure": {"cell": {"a": 4.229, "c": 10.363}, "sites": [["Ca", "2g", 0, 0.5, 0.2425], ["Pd", "1a", 0, 0, 0], ["Pd", "1b", 0.5, 0.5, 0], ["Pd", "2g", 0, 0.5, 0.6525], ["In", "1c", 0.5, 0.5, 0.5], ["Si", "1d", 0, 0, 0.5], ["Si", "2g", 0, 0.5, 0.8806]], "relaxed_in": "r²SCAN", "starting_structure": "a calculated one from the Alexandria database"}, "values": {"sites": {"Ca": {"Vzz_1e21_V_per_m2": 1.2, "asymmetry": 0.3, "isotope": "43Ca", "quadrupole_coupling_size_MHz": 1.19, "highest_NQR_line_MHz": 0.252}, "Pd1": {"Vzz_1e21_V_per_m2": 4.63, "asymmetry": 0.0, "isotope": "105Pd", "quadrupole_coupling_size_MHz": 73.9, "highest_NQR_line_MHz": 22.2}, "Pd2": {"Vzz_1e21_V_per_m2": 5.54, "asymmetry": 0.0, "isotope": "105Pd", "quadrupole_coupling_size_MHz": 88.5, "highest_NQR_line_MHz": 26.5}, "Pd3": {"Vzz_1e21_V_per_m2": 4.83, "asymmetry": 0.34, "isotope": "105Pd", "quadrupole_coupling_size_MHz": 77.1, "highest_NQR_line_MHz": 22.6}, "In": {"Vzz_1e21_V_per_m2": -6.99, "asymmetry": 0.0, "Vzz_axis": "along c", "isotope": "115In", "quadrupole_coupling_size_MHz": 131, "highest_NQR_line_MHz": 21.8}, "Si1": {"Vzz_1e21_V_per_m2": -1.98, "asymmetry": 0.0}, "Si2": {"Vzz_1e21_V_per_m2": -1.25, "asymmetry": 0.3}}}, "ground_state": {"method": "r²SCAN", "program": "our DFT code", "energy_above_hull_meV_per_atom": 60, "magnetic_order": "none"}, "notes_on_the_results": {"notes": ["By Löwdin's projections, In's p orbital along the axis of Vzz holds 0.87 electrons, and the two across it 0.68 each on average. These counts move charge from anions to cations, so they compare only between sites with like neighbours, and to about 0.03 electron. In our tests an imbalance of under 0.2 electron followed the gradient poorly.", "The gradient at Pd1, Pd2 and Pd3 is what is left of large parts that cancel. In our repeats of gradients over 0.3 × 10²¹ V/m² that passed our other checks, our DFT code's and VASP's sizes differed by over a quarter at 3 of 36 sites of Pd and 12 of 55 of Pt.", "At Ca, Pd1, Pd2, Pd3, Si1 and Si2, a coarser mesh of k-points may change the gradient by up to a quarter, or by 0.04 × 10²¹ V/m² where it is small."]}, "run_times": {"this_property": ["Our DFT code, r²SCAN single point with electric field gradients (10 atoms, 2,250 k-points): 23 s on 16 vCPUs (Intel Xeon).", "Our DFT code, r²SCAN single point with electric field gradients (10 atoms, 968 k-points): 46 s on 4 vCPUs (Intel Xeon).", "Our DFT code, r²SCAN single point (10 atoms, 486 k-points): 77 s on 4 vCPUs (Intel Xeon).", "Together these used 14 vCPU-minutes."]}}